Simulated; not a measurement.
{"formula": "CaCoTe2O8", "space_group": "Cmmm", "property": "surface energy and band edges", "of": {"face": "(0 1 0)", "termination": "2 O, with CaCoTe2O4 at 1.28 Å beneath it as cut"}, "method": {"name": "r²SCAN+U (U = 2.3 eV on Co) on a slab, with HSE06 for the band edges that are marked so", "program": "dft", "known_error": "Magnets with a gap are untested, and on ten faces of other crystals ionisation energies were on average 0.8 eV too low in r²SCAN and 0.4 eV off in HSE06, and up to 1.7 and 1.1 too low. No slab in those tests had a U."}, "notes": ["The slab was started in the crystal's magnetic order, and no other was tried at the face.", "The moments are sizes, for each element's outermost atoms, however deep those lie. Each is within a sphere whose radius is about 0.4 of its atom's shortest bond, so a change in that bond at the face changes the value by that alone.", "The cut breaks 4.8 Ca–O (2.33 Å) and 4.8 Co–O (2.25 Å) bonds per nm², for the two new faces together.", "In the slab's middle, the orbitals that have a U started from the crystal's own filling. Near its faces they went on from a thinner slab's, which had started from that too. The free atoms were slightly shaken. The outer ions' other fillings weren't searched, and one may lie lower.", "The slab is bare and stoichiometric. A learned potential (PET-OMat) chose its cut and starting positions, from which r²SCAN+U relaxed it, with its middle held. A reconstruction may have been missed.", "The values leave out spin–orbit coupling.", "The remaining notes are on the crystal's structure and ground state.", "In our tests on oxides, the gap in r²SCAN with a U missed measured ones by 0.5 eV on average, and was about as often too wide as too narrow.", "r²SCAN+U can choose the wrong magnetic order, or give one to a crystal that really has none."], "caution": "Some of these results are doubtful; see the notes after them.", "values": {"surface_energy_J_per_m2": 0.33, "ionisation_energy_eV": 6.88, "electron_affinity_eV": 5.65, "ionisation_energy_hse06_eV": 7.39, "electron_affinity_hse06_eV": 5.43, "gap_at_face_eV": 1.23, "tensile_surface_stress_averaged_over_directions_N_per_m": 1.3, "outer_atoms_move_out_from_slab_middle_A": {"O": 0.01}, "moment_within_spheres_of_topmost_atoms_μB": {"Co": 2.58}, "their_moment_within_spheres_in_the_crystal_μB": {"Co": 2.63}}, "structure": {"cell": {"a": 6.622, "b": 7.125, "c": 6.241}, "sites": [["Ca", "2a", 0, 0, 0], ["Co", "2d", 0, 0, 0.5], ["Te", "4l", 0, 0.5, 0.2549], ["O", "4i", 0, 0.3264, 0], ["O", "4j", 0, 0.3153, 0.5], ["O", "8o", 0.2202, 0, 0.2642]], "relaxed_in": "r²SCAN+U (U = 2.3 eV on Co)", "starting_structure": "a calculated one from the Alexandria database", "slab": {"atoms": 120, "thickness_A": 17.8, "surface_cell": {"a": 6.24, "b": 13.24, "gamma": 90.0}}}, "ground_state": {"method": "r²SCAN+U", "program": "dft", "energy_above_hull_meV_per_atom": 109, "magnetic_order": "antiferromagnetic"}, "notes_on_the_results": {"notes": ["Those differ slightly, which adds to the error of any difference between the runs, and can by itself fail a check.", "In HSE06 the crystal and the slab may have their open shells in different states, so its band edges are less sure."]}, "run_times": {"this_property": ["The learned potential PET-OMat, first guess at the structure, which DFT may not use (24 atoms): 8 s on 4 vCPUs (Intel Xeon).", "The learned potential PET-OMat, screening and relaxations of candidate slabs, 4 runs: from 2.6 min (at most 96 atoms, 1 face) to 6.3 min (at most 200 atoms, 3 faces) on 16 vCPUs, summing to 17 min.", "r²SCAN+U relaxation in a fixed cell, 10 runs (spin-polarised): from 93 s (24 atoms, 48 k-points, 6 steps) to 27 min (120 atoms, 9 k-points, cell with vacuum, 8 steps) on 16 vCPUs, summing to 69 min.", "r²SCAN+U single point, 15 runs (spin-polarised): from 8 s (24 atoms, 56 k-points) to 4.3 min (120 atoms, 8 k-points, cell with vacuum) on 16 vCPUs, summing to 25 min.", "r²SCAN+U single point with band energies, 3 runs (120 atoms, bands at 17 k-points, spin-polarised, cell with vacuum): from 8.7 min (12 k-points) to 12 min (8 k-points) on 16 vCPUs, summing to 30 min.", "r²SCAN+U single point with band energies (24 atoms, 30 k-points, bands at 1 k-point, spin-polarised): 20 s on 4 vCPUs (Intel Xeon).", "HSE06 single point with band energies (24 atoms, 30 k-points, bands at 1 k-point, spin-polarised): 22 s on 16 vCPUs (AMD EPYC).", "HSE06 single point (72 atoms, 2 k-points, spin-polarised, cell with vacuum): 50 min on 16 vCPUs (Intel Xeon).", "HSE06 single point, 2 runs (72 atoms, 6 k-points, spin-polarised, cell with vacuum): 3.4 to 5.7 h each on 32 vCPUs (Intel Xeon).", "r²SCAN+U relaxation in a fixed cell, with its SCF unconverged (72 atoms, 6 k-points, spin-polarised, cell with vacuum): 22 min on 16 vCPUs (Intel Xeon).", "r²SCAN+U relaxation in a fixed cell (72 atoms, 6 k-points, spin-polarised, cell with vacuum, 15 steps): 74 min on 32 vCPUs (AMD EPYC).", "Together these used 387 vCPU-hours.", "These runs were for 4 cuts of its faces together."]}}